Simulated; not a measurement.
{"film": "amorphous Zr₂Al₂O₇", "guest": "Al", "charge": "+3", "method": "Plane-wave PAW DFT in our DFT code, at Γ, in fixed periodic cells with one added atom of the guest. Many starts were proposed by a learned potential, and r²SCAN found every structure here, with a cutoff of 330 eV, coarse grids and a held total spin. Energies are single points at those structures, with a free spin and the program's search for lower electronic states, in r²SCAN, r²SCAN+rVV10 and PBEsol at 570 eV, and in HSE06 and DD-PBE0 at 510 eV. (The cutoffs are smooth, and the program's warnings quote their upper ends, 10% higher.) Another method may prefer another site, spin or path than r²SCAN's. DD-PBE0 is PBE0 with 1/ε∞ of exact exchange, here 0.26. A full shell with a wide gap was tested for a magnetic state only in r²SCAN. There is no spin–orbit coupling, and no thermal or zero-point term. A cell's highest filled and lowest empty Kohn–Sham levels are given where they lie at the guest, shifted for its images, which can put them outside the gap.", "cells": "The film is modelled by 6 periodic cells, with no surface, which were chosen from 8 for a low energy and a wide gap. First the learned potential PET-MAD-S 1.6 quenched them from the melt at a median rate of about 60 K/ps, with springs to keep hot anions from pairing. r²SCAN, in an earlier build of our DFT code, then aged each by keeping whichever of over 100 local disturbances lowered it, and r²SCAN+rVV10 relaxed it to zero stress. This record uses 2 of them.", "check_against_measurements": "This film and charge haven't been checked. In the method's main check, which it missed, singly charged ions' barriers in SiO₂ and As₂Se₃ were about a quarter too low. Six looser comparisons were from 56% too low to 31% too high, and four disputed or doubtful measurements were missed by factors of 2 to 9.", "known_errors": "Cells' barriers scatter by a median 21% of their mean. A missed chain leaves a barrier too high, and a missed site too low. Searched twice as hard from another seed, 11 barriers under 2.8 eV moved by a mean of 7% (37% at worst). Higher ones are usually too high: 11 moved by a mean of 12% (39% at worst), mostly downwards. The RPA, at r²SCAN's structures, differed from 113 full shells' barriers by a mean of 4%, and VASP's r²SCAN from 14 barriers by 1%. In cells four times as large, 9 barriers at charge +1 moved by a mean of 1.4%, and 3 other saddles weren't found again. Real films have rarer and deeper traps, and other defects, than a few small cells do.", "film_alone": {"atoms_in_a_cell": {"Al": 20, "O": 70, "Zr": 20}, "density_g_per_cm3": 4.74, "r²SCAN_permittivity_at_Γ_as_a_median_of_three_cells": {"static": 15.85, "optical": 3.91}, "gap_at_Γ_eV": {"r²SCAN": 4.27, "r²SCAN+rVV10": 4.26, "PBEsol": 3.74, "HSE06": 5.4, "DD-PBE0": 6.26}}, "definitions": "A cell's barrier is the highest top on the lowest chain of hops found that takes the guest from its lowest site to a site at least 10 Å away, and counts from the lowest site. The search, in r²SCAN, pulled the guest from the low sites in many directions, ran elastic bands between some of them, converged the saddles that mattered, and relaxed to both sides of each. The other methods were run only at the first site and r²SCAN's one or two highest tops, so they can miss their own highest. It's that atom's own barrier, with no field and no other defect. The charge is the whole cell's, and the barrier has no correction for its images. The film's strain energy is that of its atoms as they stand, with the guest taken away, over the untouched film. Its lasting change compares the last site with the first, each emptied and relaxed. Two of the film's atoms count as bonded up to 0.33 Å over their covalent radii's sum, unless both are Si, Ge, B or P and they share two or more N, O or C neighbours. A bond is listed as broken or made only if their distance also changes by over 0.5 Å, and a metal's contacts with metals, Si or Ge aren't listed.", "this_charge's_mean_energy_over_the_stablest_at_mid-gap_eV": {"r²SCAN": 0.0, "HSE06": 0.0}, "mean_barrier_eV": {"r²SCAN": 3.66, "r²SCAN+rVV10": 3.68, "PBEsol": 3.49, "HSE06": 3.48, "DD-PBE0": 3.49}, "methods_spread_percent_of_r²SCAN's": 5, "methods_agree_on_the_cells'_order": true, "rates": {"about": "log₁₀ of the rate a second of such a move, from each method's mean barrier, with an assumed prefactor of 10¹³ a second, no field, and the film and the charge unchanged. An error of 0.2 eV is 1.5 powers of ten at 400 °C.", "100 °C": {"r²SCAN": -36.4, "r²SCAN+rVV10": -36.7, "PBEsol": -34.1, "HSE06": -34.0, "DD-PBE0": -34.1, "r²SCAN's_slowest_and_fastest_cells": [-41.3, -31.5]}, "400 °C": {"r²SCAN": -14.4, "r²SCAN+rVV10": -14.6, "PBEsol": -13.1, "HSE06": -13.1, "DD-PBE0": -13.1, "r²SCAN's_slowest_and_fastest_cells": [-17.1, -11.7]}}, "by_cell": {"cell 1": {"search": "11 paths that a learned potential proposed, 272 pulls and 14 bands met 183 sites and 60 converged saddles, in 13,920 force calls, of which the last 4,926 gained little or nothing.", "barrier_eV": {"r²SCAN": 3.29, "r²SCAN+rVV10": 3.29, "PBEsol": 3.08, "HSE06": 3.23, "DD-PBE0": 3.24, "RPA on r²SCAN's orbitals, at Γ only, with a screening cutoff of 400 eV": 3.24}, "r²SCAN": {"lowest_site": {"film's_bonds_changed": {"broken": {"Zr–O": 1}, "made": {"Al–O": 1, "Zr–O": 1}}, "neighbours_Å": "O 1.83, O 1.83, O 1.86, O 1.89, O 1.96, O 2.16", "guest's_Bader_charge_e": 2.59, "cell's_moment_μB": 0, "film's_strain_energy_eV": 5.82, "atoms_within_3.6_Å_of_the_guest_xyz": "O -1.78 -0.45 -0.09; O -0.24 0.54 -1.74; O 0.01 -0.45 1.81; O 1.04 -1.55 -0.32; O 1.71 0.91 -0.32; O -0.36 1.95 0.85; Al 0.92 -1.93 1.44; Al 0.39 1.34 2.40; Zr 0.33 2.53 -1.27; Zr -2.30 0.65 -1.86; Zr 3.00 -0.75 -1.04; Zr -2.14 -2.01 1.44; O 2.15 1.05 2.27; O -1.75 2.63 -1.25; O -0.30 -3.10 1.47; O -0.29 -1.83 -2.91; Al 0.54 -3.05 -1.75"}, "highest_top": {"distance_from_the_lowest_site_Å": 8.6, "film's_bonds_changed_since_then": {"broken": {"Al–O": 3, "Zr–O": 8}, "made": {"Al–O": 4, "Zr–O": 9}}, "neighbours_Å": "O 1.70, O 1.80, O 1.81, O 1.94, O 2.45", "guest's_Bader_charge_e": 2.58, "cell's_moment_μB": 0, "film's_strain_energy_eV": 8.12, "atoms_within_3.6_Å_of_the_guest_xyz": "O -0.78 1.51 -0.09; O 0.62 -1.09 1.29; O -0.22 -1.38 -1.14; O 1.72 0.47 -0.78; O -2.41 -0.38 -0.19; O 1.35 1.45 1.52; Al 0.34 -2.72 0.06; Zr 1.05 -0.42 -2.67; Zr 2.77 -0.25 0.93; O -0.78 0.66 -2.79; O 2.17 -2.18 -0.37; Al -2.28 -1.94 -0.88; Zr -0.08 3.07 0.94; Zr -2.86 1.41 0.37; O -1.59 -2.95 0.45; Al 0.44 -1.51 3.02; Al 2.24 2.29 -1.41"}, "hops": [{"top_eV": 3.1, "neighbours_at_the_top_Å": "O 1.72, O 1.74, O 1.75, O 2.34, O 2.35", "next_site_eV": 1.9, "neighbours_there_Å": "O 1.80, O 1.86, O 1.86, O 1.90, O 2.02, O 2.20", "guest_moves_Å": 4.9, "film's_largest_move_Å": 0.6, "lesser_sites_passed": 4}, {"top_eV": 3.03, "neighbours_at_the_top_Å": "O 1.76, O 1.78, O 1.82, O 1.85, O 2.44", "next_site_eV": 1.19, "neighbours_there_Å": "O 1.77, O 1.77, O 1.79, O 1.89, O 1.97", "guest_moves_Å": 3.7, "film's_largest_move_Å": 1.9, "lesser_sites_passed": 4}, {"top_eV": 3.08, "neighbours_at_the_top_Å": "O 1.69, O 1.70, O 1.73, O 2.34, O 2.39", "next_site_eV": 1.96, "neighbours_there_Å": "O 1.79, O 1.81, O 1.84, O 1.90, O 1.94", "guest_moves_Å": 4.5, "film's_largest_move_Å": 1.5, "lesser_sites_passed": 4}, {"top_eV": 2.74, "neighbours_at_the_top_Å": "O 1.73, O 1.74, O 1.77, O 1.94", "next_site_eV": 2.0, "neighbours_there_Å": "O 1.75, O 1.81, O 1.84, O 1.88, O 1.95", "guest_moves_Å": 1.6, "film's_largest_move_Å": 1.0}, {"top_eV": 2.67, "neighbours_at_the_top_Å": "O 1.71, O 1.78, O 1.79, O 1.85, O 2.36", "next_site_eV": 1.98, "neighbours_there_Å": "O 1.71, O 1.71, O 1.72, O 1.76", "guest_moves_Å": 1.7, "film's_largest_move_Å": 1.0, "lesser_sites_passed": 2}, {"top_eV": 3.29, "neighbours_at_the_top_Å": "O 1.70, O 1.80, O 1.81, O 1.94, O 2.45", "next_site_eV": 0.39, "neighbours_there_Å": "O 1.80, O 1.81, O 1.83, O 1.89, O 1.91, O 2.38", "guest_moves_Å": 3.0, "film's_largest_move_Å": 1.8, "lesser_sites_passed": 2}], "film's_bonds_changed_at_the_end": {"broken": {"Al–O": 1, "Zr–O": 4}, "made": {"Al–O": 3, "Zr–O": 2}}, "lasting_change_in_the_film_eV": 0.0}}, "cell 2": {"search": "4 paths that a learned potential proposed, 323 pulls and 21 bands met 220 sites and 24 converged saddles, in 14,723 force calls, of which the last 5,061 gained little or nothing.", "barrier_eV": {"r²SCAN": 4.02, "r²SCAN+rVV10": 4.07, "PBEsol": 3.91, "HSE06": 3.73, "DD-PBE0": 3.73}, "r²SCAN": {"lowest_site": {"film's_bonds_changed": {"broken": {"Al–O": 2, "Zr–O": 8}, "made": {"Al–O": 6, "Zr–O": 6}}, "neighbours_Å": "O 1.71, O 1.75, O 1.78, O 1.79", "guest's_Bader_charge_e": 2.57, "cell's_moment_μB": 0, "film's_strain_energy_eV": 6.45, "atoms_within_3.6_Å_of_the_guest_xyz": "O 0.24 -0.09 1.69; O 1.20 0.37 -1.21; O -0.83 -1.18 -1.05; O -1.32 1.16 -0.29; Zr -0.05 -0.30 -2.87; O 2.38 -1.70 0.04; Al 2.87 -0.14 -0.70; Zr -2.82 -0.22 -0.97; Al -0.55 1.25 2.78; Al -1.38 2.83 0.29; O 2.89 0.62 1.14; O -0.29 -3.21 0.58; Al -1.54 -2.87 -0.65; Zr 2.09 -0.47 2.59; O -2.83 -1.93 0.21; O -0.73 2.83 1.94; O -2.05 0.33 2.90"}, "highest_top": {"distance_from_the_lowest_site_Å": 3.1, "film's_bonds_changed_since_then": {"broken": {"Al–O": 8, "Zr–O": 8}, "made": {"Al–O": 4, "Zr–O": 9}}, "neighbours_Å": "O 1.74, O 1.78, O 1.79, O 1.80, O 2.46", "guest's_Bader_charge_e": 2.56, "cell's_moment_μB": 0, "highest_filled_level": {"over_the_film's_valence_edge_eV": -0.64, "share_on_the_guest": 0.01}, "film's_strain_energy_eV": 7.2, "atoms_within_3.6_Å_of_the_guest_xyz": "O 1.65 0.53 -0.21; O 0.34 -1.15 1.32; O -0.58 1.53 -0.73; O -1.41 -0.95 -0.61; Al 0.79 1.19 -1.88; O 0.69 -0.53 -2.30; Al 2.15 -0.51 1.13; Zr -1.95 -0.90 1.60; O -1.51 1.14 1.97; O 1.65 0.78 2.39; Al -2.71 0.12 -1.49; Zr -0.63 -2.09 -2.30; O -3.27 0.38 0.24; O 2.66 -2.09 0.36"}, "hops": [{"top_eV": 2.0, "neighbours_at_the_top_Å": "O 1.71, O 1.77, O 1.79, O 2.01, O 2.29", "next_site_eV": 1.45, "neighbours_there_Å": "O 1.74, O 1.84, O 1.87, O 1.96, O 2.01", "guest_moves_Å": 1.4, "film's_largest_move_Å": 1.5, "lesser_sites_passed": 5}, {"top_eV": 4.02, "neighbours_at_the_top_Å": "O 1.74, O 1.78, O 1.79, O 1.80, O 2.46", "next_site_eV": 2.2, "neighbours_there_Å": "O 1.77, O 1.83, O 1.85, O 1.87, O 1.92", "guest_moves_Å": 3.5, "film's_largest_move_Å": 1.5, "lesser_sites_passed": 4}, {"top_eV": 3.74, "neighbours_at_the_top_Å": "O 1.66, O 1.71, O 1.77, O 1.88", "next_site_eV": 2.89, "neighbours_there_Å": "O 1.73, O 1.78, O 1.81, O 1.85, O 2.02", "guest_moves_Å": 2.2, "film's_largest_move_Å": 0.8}, {"top_eV": 3.88, "neighbours_at_the_top_Å": "O 1.80, O 1.80, O 1.84, O 1.93, O 1.99, O 2.40", "next_site_eV": 1.06, "neighbours_there_Å": "O 1.76, O 1.79, O 1.81, O 1.82, O 1.91", "guest_moves_Å": 2.4, "film's_largest_move_Å": 1.4, "lesser_sites_passed": 2}, {"top_eV": 2.89, "neighbours_at_the_top_Å": "O 1.69, O 1.70, O 1.77, O 2.07, Al 2.53", "next_site_eV": 1.1, "neighbours_there_Å": "O 1.80, O 1.81, O 1.85, O 1.93, O 1.95", "guest_moves_Å": 3.2, "film's_largest_move_Å": 0.8, "lesser_sites_passed": 2}, {"top_eV": 1.88, "top_is": "the highest point of a pull or a band, as no saddle converged", "neighbours_at_the_top_Å": "O 1.77, O 1.79, O 1.81, O 1.85", "next_site_eV": 1.3, "neighbours_there_Å": "O 1.81, O 1.81, O 1.82, O 1.90, O 1.93", "guest_moves_Å": 1.7, "film's_largest_move_Å": 1.0}], "film's_bonds_changed_at_the_end": {"broken": {"Al–O": 9, "Zr–O": 12}, "made": {"Al–O": 3, "Zr–O": 12}}, "lasting_change_in_the_film_eV": -0.73}}}, "run_times": ["further relaxations at one charge, in r²SCAN at the searches' cutoff, in our DFT code, 2 runs (111 atoms): 1,216 s each on 8 vCPUs (AMD EPYC).", "a stretch of the search for hops, in r²SCAN at the searches' cutoff, in our DFT code, 9 runs (111 atoms): 2,874 to 7,461 s each on 8 vCPUs (AMD EPYC).", "searches for saddles and their ends with a learned potential, and not DFT, 4 runs (111 atoms): 649 to 805 s each on one shared H100.", "saddles from proposed paths, in r²SCAN at the searches' cutoff, in our DFT code, 2 runs (111 atoms): 2,327 to 5,269 s each on 8 vCPUs (AMD EPYC).", "bands that could complete a lower chain, in r²SCAN at the searches' cutoff, in our DFT code, 2 runs (111 atoms): 21 to 32 s each on one H100.", "single points in r²SCAN, with the search for lower states, in our DFT code, 7 runs (110 to 111 atoms): 188 to 548 s each on 8 vCPUs (AMD EPYC, Intel Xeon).", "single points in r²SCAN, then r²SCAN+rVV10, then PBEsol, with the search for lower states, in our DFT code, 6 runs (111 atoms): 119 to 215 s each on 8 vCPUs (AMD EPYC, Intel Xeon).", "single points in HSE06, then DD-PBE0, with the search for lower states, in our DFT code, 6 runs (111 atoms): 13 to 26 s each on one H200.", "relaxations of the film with the guest taken out, in r²SCAN at the searches' cutoff, in our DFT code, 2 runs (110 atoms): 554 to 614 s each on 4 vCPUs (AMD EPYC).", "single point with r²SCAN, then the RPA, in our DFT code, 3 runs (111 atoms): 29 to 31 s each on one H200."]}